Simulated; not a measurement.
{"formula": "CH3NdO7S", "space_group": "P4_1", "property": "orbital make-up of the electronic states", "method": {"name": "r²SCAN+rVV10, with Löwdin's projections of the states", "program": "our DFT code", "known_error": "In our tests on 61 crystals, our DFT code and VASP agreed within 0.05 eV on a centre and 1 point on a share nine times in ten, but another choice of orbitals often changes a share by 10 to 60% of itself, and typically moves a centre by 0.1 eV, or by 0.3 for an early metal's d and 0.7 for a metal's p."}, "notes": ["Our DFT code projects the states on free atoms' orbitals, made orthogonal by Löwdin's method, and our own script averages over energy, so counts and shares are approximate.", "A shell's centre is the mean energy of the middle 80% of its filled states, over all its element's atoms, and its marks are the means around their 10% and 90% points. Its count includes its share of the bonds, so a formally empty shell has one too.", "What a shell has below the lowest energy that is counted, as in the 2s bands of N, O and F, is left out, so its count can be short.", "Energies are from the valence-band top, and states are counted down to −12 eV. A shell may have gaps between its marks, so its centre is a mean and needn't be a level. Weight in a distant band can pull a mark far out, and the centre too.", "The shares of the highest filled and the lowest empty state are means over any states that are degenerate with them. Those within 0.3 eV can differ, since a flatter band nearby can outweigh that state.", "The rest of the states lies in shells that aren't named, such as most elements' outer s, or in no orbital, as between the atoms. Most metals' empty p shells aren't projected on, so their neighbours' counts and shares take in part of that weight.", "The d shell of Nd is wide enough to take in part of the neighbours' states, so its weight in the filled states can be too high.", "The remaining notes are on the crystal's structure and ground state.", "Nd is calculated as trivalent, with its 4f electrons held in the core, so their moment and levels are left out. Its PAW file is pslibrary's, regenerated with an added f projector that was set by agreement with VASP.", "The gap in r²SCAN+rVV10 is usually too narrow, but the 4f levels that are left out, above all Pr's and Tb's, can really lie inside a wide gap, and make the real one narrower still."], "values": {"filled_shells": {"Nd 5d": {"electrons_per_atom": 1.1, "centre_eV": -3.9, "lower_mark_eV": -7.5, "upper_mark_eV": -1.0}, "H 1s": {"electrons_per_atom": 0.5, "centre_eV": -6.14, "lower_mark_eV": -8.9, "upper_mark_eV": -1.1}, "C 2p": {"electrons_per_atom": 1.9, "centre_eV": -5.89, "lower_mark_eV": -8.9, "upper_mark_eV": -3.7}, "S 3p": {"electrons_per_atom": 1.2, "centre_eV": -6.08, "lower_mark_eV": -6.8, "upper_mark_eV": -4.0}, "O 2p": {"electrons_per_atom": 4.8, "centre_eV": -2.96, "lower_mark_eV": -6.8, "upper_mark_eV": -0.5}}, "shares_within_0.3_eV_of_the_valence_band_top_percent": {"O 2p": 97, "Nd 5d": 1, "the rest": 1}, "shares_within_0.3_eV_of_the_conduction_band_bottom_percent": {"C 2p": 53, "O 2p": 29, "Nd 5d": 12, "the rest": 6}, "shares_of_the_highest_filled_state_percent": {"O 2p": 98, "the rest": 1}, "shares_of_the_lowest_empty_state_percent": {"C 2p": 53, "O 2p": 30, "Nd 5d": 10, "H 1s": 1, "the rest": 6}}, "structure": {"cell": {"a": 6.878, "c": 11.582}, "sites": [["Nd", "4a", 0.1104, 0.3564, 0], ["H", "4a", 0.008, 0.8398, 0.0435], ["H", "4a", 0.1701, 0.5954, 0.226], ["H", "4a", 0.3731, 0.5363, 0.1799], ["C", "4a", 0.0953, 0.8473, 0.9644], ["S", "4a", 0.2541, 0.3851, 0.6895], ["O", "4a", 0.0124, 0.8536, 0.6765], ["O", "4a", 0.1321, 0.3332, 0.7895], ["O", "4a", 0.1337, 0.4644, 0.5964], ["O", "4a", 0.1401, 0.6936, 0.9124], ["O", "4a", 0.2088, 0.6479, 0.3966], ["O", "4a", 0.2393, 0.5627, 0.1554], ["O", "4a", 0.3989, 0.5355, 0.7238]], "relaxed_in": "r²SCAN+rVV10", "starting_structure": "a measured one from the Crystallography Open Database"}, "ground_state": {"method": "r²SCAN+rVV10", "program": "our DFT code", "energy_above_hull_meV_per_atom": 34, "magnetic_order_without_4f_moments": "none"}, "run_times": {"this_property": ["Our DFT code, r²SCAN+rVV10 single point with density of states (52 atoms, 48 k-points, 320-point k-mesh for the density of states): 2.3 min on 16 vCPUs (AMD EPYC)."]}}